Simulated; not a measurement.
{"formula": "Mo3SCl7", "space_group": "P3m1", "property": "electric field gradients and quadrupole couplings", "method": {"name": "r²SCAN+U+rVV10 (U = 2.7 eV on Mo)", "program": "dft", "known_error": "In our tests on 74 crystals, none a known magnet or with a U, 83 quadrupole couplings lay typically 10% from the measured ones, but small ones can be far off, and in four salts with nearly degenerate d orbitals Fe's Mössbauer splittings were mostly 1.6 to 3 times too large."}, "notes": ["The gradients are for atoms at rest. Vzz is the tensor's principal value of largest size. A coupling is the size of eQVzz/h, for the isotope's tabulated quadrupole moment Q (Stone, IAEA, INDC(NDS)-0833, 2021). A site's number counts its element's sites in the structure's order.", "The remaining notes are on the crystal's structure and ground state.", "r²SCAN+U+rVV10 can choose the wrong magnetic order, or give one to a crystal that really has none."], "caution": "The crystal's structure or ground state is in some doubt; see the notes after the results.", "structure": {"cell": {"a": 7.195, "c": 5.824}, "sites": [["Mo", "3d", 0.1625, 0.8375, 0], ["S", "1a", 0, 0, 0.2379], ["Cl", "1b", "1/3", "2/3", 0.7462], ["Cl", "3d", 0.4958, 0.5042, 0.2333], ["Cl", "3d", 0.8372, 0.1628, 0.7557]], "relaxed_in": "r²SCAN+U+rVV10 (U = 2.7 eV on Mo)", "starting_structure": "a calculated one, made by putting other elements into a structure from the Materials Project or the Crystallography Open Database and relaxing it with the learned potential PET-OMat"}, "values": {"sites": {"Mo": {"Vzz_1e21_V_per_m2": 1.34, "asymmetry": 0.52, "isotope": "95Mo", "quadrupole_coupling_size_MHz": 0.711, "highest_NQR_line_MHz": 0.204}, "S": {"Vzz_1e21_V_per_m2": -4.08, "asymmetry": 0.14, "isotope": "33S", "quadrupole_coupling_size_MHz": 6.85, "highest_NQR_line_MHz": 3.43}, "Cl1": {"Vzz_1e21_V_per_m2": -1.65, "asymmetry": 0.36, "Vzz_axis": "at 66° to its shortest bond (to Mo)", "isotope": "35Cl", "quadrupole_coupling_size_MHz": 3.25, "highest_NQR_line_MHz": 1.66}, "Cl2": {"Vzz_1e21_V_per_m2": -13.1, "asymmetry": 0.46, "Vzz_axis": "at 90° to its shortest bond (to Mo)", "isotope": "35Cl", "quadrupole_coupling_size_MHz": 25.9, "highest_NQR_line_MHz": 13.4}, "Cl3": {"Vzz_1e21_V_per_m2": -13.2, "asymmetry": 0.24, "Vzz_axis": "at 90° to its shortest bond (to Mo)", "isotope": "35Cl", "quadrupole_coupling_size_MHz": 26.1, "highest_NQR_line_MHz": 13.2}}}, "ground_state": {"method": "r²SCAN+U+rVV10", "program": "dft", "energy_above_hull_meV_per_atom": 18, "magnetic_order": "ferrimagnetic", "kind_of_order_is_decided_in_this_method": false}, "notes_on_the_results": {"notes": ["By Löwdin's projections, Cl1's p orbital along the axis of Vzz holds 1.82 electrons, and the two across it 1.79 each on average; Cl2's p orbital along the axis of Vzz holds 1.94 electrons, and the two across it 1.74 each on average; Cl3's p orbital along the axis of Vzz holds 1.94 electrons, and the two across it 1.73 each on average. These counts move charge from anions to cations, so they compare only between sites with like neighbours, and to about 0.03 electron. In our tests such counts followed large changes of a gradient, but not always those of about 10%.", "The gradients are those of the magnetic state, whose order, uneven filling of the orbitals or slight distortion can give a site a gradient or an asymmetry that the structure's symmetry forbids. Where it makes a site's atoms differ, the largest is given. Vzz runs from −0.67 to +1.34 at Mo. An NQR line leaves out the hyperfine field of that order, which would split it.", "The remaining notes are on the crystal's structure and ground state.", "The crystal's relaxation moved far from the starting structure.", "The magnetic order is undecided, since most of the net moment is that of Mo spins, alone or in chains or layers, on which the other spins' couplings largely cancel, and no order was obtained that differs only in that these alternate.", "In its magnetic order, a distortion strains the crystal by up to 1.5% and shifts atoms by up to 0.04 Å, which is averaged out in the structure that is given.", "A U works against bonds between atoms of Mo or W, and favours moments in their place. In this crystal, atoms of Mo or W have moments, and their polyhedra share edges or faces. Not all such neighbours really bond. But if these do, their moments, their couplings and the gap may be false, and a form with shorter bonds may be more stable.", "The gap in r²SCAN+U+rVV10 may be too narrow, but a U on Mo or W can also open a gap in a crystal that is really a metal."]}, "run_times": {"this_property": ["r²SCAN+U+rVV10 single point with electric field gradients (11 atoms, 160 k-points, spin-polarised): 42 s on 16 vCPUs (Intel Xeon).", "r²SCAN+U+rVV10 single point (11 atoms, 160 k-points, spin-polarised): 35 s on 16 vCPUs (AMD EPYC).", "Together these used 21 vCPU-minutes."]}}